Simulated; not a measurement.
{"formula": "Ca3LaIr8", "space_group": "P3m1", "property": "optical response and colour of a metal", "method": {"name": "r²SCAN", "program": "dft", "known_error": "In our tests on 21 metals, its reflectance near 633 nm missed the measured one by 4 percentage points in the median, but by 19 to 28 in copper, TiN and AuAl₂, and in an earlier test by 38 in VN."}, "notes": ["The spectrum is that of independent particles, without local fields or spin–orbit coupling. The free electrons' damping isn't calculated, but taken as 0.1 eV. The transitions between bands are smeared by 0.1 eV, and their lifetimes, which would smooth peaks and dips, are left out.", "A reflectance is a flat surface's at normal incidence, and the colour is that of its mirror reflection in daylight. They and ε are means over polarisations. The film is free-standing and has that mean ε, and the sunlight is AM1.5G. The sphere is far smaller than the wavelength, and a value for a range is a mean over photon energy.", "r²SCAN misplaces the f levels of La, so the transitions from or to them are unreliable.", "The lowest plasmon is taken as the first energy at which ε₁ rises through zero with an ε₂ under 2, or under 5 if that zero is sharp. The strongest peak of energy loss can lie far higher. Over 8 eV ε₁ often grazes zero, so the plasmon can be many eV wide, and another zero could have counted. Its energy hasn't been tested against measurement."], "structure": {"cell": {"a": 5.342, "c": 8.783}, "sites": [["Ca", "1a", 0, 0, 0], ["Ca", "1a", 0, 0, 0.3571], ["Ca", "1b", "1/3", "2/3", 0.4875], ["La", "1b", "1/3", "2/3", 0.8542], ["Ir", "1c", "2/3", "1/3", 0.4257], ["Ir", "1c", "2/3", "1/3", 0.9281], ["Ir", "3d", 0.4972, 0.5028, 0.1772], ["Ir", "3d", 0.8369, 0.1631, 0.6727]], "relaxed_in": "r²SCAN", "starting_structure": "a calculated one from the Alexandria database"}, "values": {"unscreened_plasma_energy_of_free_electrons_eV": 3.71, "least_unscreened_plasma_energy_over_polarisations_eV": 3.52, "polarisation_of_plasmon_and_onset": "along c", "lowest_plasmon_eV": 19.82, "interband_onset_eV": null, "reflectance_percent": {"450 nm": 58, "550 nm": 61, "633 nm": 62, "650 nm": 63}, "permittivity_at_633_nm": {"ε1": -4.9, "ε2": 29}, "interband_ε2": {"0.5 eV": 41, "0.75 eV": 44, "1 eV": 47, "1.25 eV": 51, "1.5 eV": 38, "2 eV": 28, "3 eV": 14, "5 eV": 7.0}, "plasmonic_quality_−ε1/ε2_at_633_nm": 0.17, "colour_CIELAB": {"L*": 83, "a*": 0, "b*": 3, "C*": 3}, "sunlight_absorbed_by_an_opaque_piece_percent": 37, "daylight_through_a_10_nm_film_percent": 17, "width_of_hyperbolic_range_eV": 0.0, "absorption_of_a_small_sphere_in_water_um2_per_um3": {"400 to 700 nm": 14, "700 to 1350 nm": 3.3}, "mean_interband_ε2_from_800_to_2500_nm": 45}, "ground_state": {"method": "r²SCAN", "program": "dft", "energy_above_hull_meV_per_atom": 11, "magnetic_order": "none"}, "notes_on_the_results": {"notes": ["The free electrons' plasma energy is 3.71 eV (3.5 across c and 4.1 along c). The plasmon is given for light polarised along c, where the crystal conducts best. That polarisation's ε₁ first rises through zero at 0.75 eV, but with an ε₂ of 43 that is too damped to count as a plasmon. The lowest zero that is sharp, or has little loss, is the plasmon at 19.82 eV.", "Up to 8 eV, the mean ε₂ of the transitions between bands has a local peak of 51 at 1.2 eV. For light polarised along c, the ε₂ of the transitions between bands is already over 1 at 0.3 eV, the lowest energy that is looked at, so no onset is given. A clear window, in which it stays under 1 just above the plasmon, is looked for only where the plasmon lies under 5 eV.", "At 633 nm, by axis, ε is −8.3 + 30i across c and 2.0 + 26i along c. Depending on the polarisation, it reflects 65% across c and 56% along c, a contrast of 9 points.", "The absorption of a small sphere of it in water has no strong, clear peak between 0.5 and 5 eV, but rises to 76 μm² per μm³ by 5 eV. The sphere's plasmon needs ε₁ near −3.5 and a small ε₂.", "From 1.30 eV to 2.39 eV, ε₁ is negative for one polarisation and positive for another, and that is the widest of several such stretches. But to count as hyperbolic it has to be larger in size than ε₂ in both, and no such range is 0.05 eV wide. Within that stretch it comes nearest at 1.44 eV, where ε is −8.2 + 45i across c and 6.9 + 36i along c.", "The remaining notes are on the crystal's structure and ground state.", "Spin–orbit coupling takes the ground state's density of states at the Fermi level from 0.60 to 0.73 per eV per atom."]}, "run_times": {"this_property": ["r²SCAN single point with independent-particle optics (12 atoms, 320 k-points, 221 bands, k·p interpolation between the k-points): 3.0 min on 4 vCPUs (AMD EPYC)."]}}